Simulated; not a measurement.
{"formula": "Sr2Al7Si", "space_group": "P-4m2", "property": "optical response and colour of a metal", "method": {"name": "r²SCAN", "program": "dft", "known_error": "In our tests on 21 metals, its reflectance near 633 nm missed the measured one by 4 percentage points in the median, but by 19 to 28 in copper, TiN and AuAl₂, and in an earlier test by 38 in VN."}, "notes": ["The spectrum is that of independent particles, without local fields or spin–orbit coupling. The free electrons' damping isn't calculated, but taken as 0.1 eV. The transitions between bands are smeared by 0.1 eV, and their lifetimes, which would smooth peaks and dips, are left out.", "A reflectance is a flat surface's at normal incidence, and the colour is that of its mirror reflection in daylight. They and ε are means over polarisations. The film is free-standing and has that mean ε, and the sunlight is AM1.5G. The sphere is far smaller than the wavelength, and a value for a range is a mean over photon energy.", "The lowest plasmon is taken as the first energy at which ε₁ rises through zero with an ε₂ under 2, or under 5 if that zero is sharp. The strongest peak of energy loss can lie far higher. Over 8 eV ε₁ often grazes zero, so the plasmon can be many eV wide, and another zero could have counted. Its energy hasn't been tested against measurement."], "structure": {"cell": {"a": 4.498, "c": 10.876}, "sites": [["Sr", "2g", 0, 0.5, 0.2554], ["Al", "1a", 0, 0, 0], ["Al", "1b", 0.5, 0.5, 0], ["Al", "1c", 0.5, 0.5, 0.5], ["Al", "2g", 0, 0.5, 0.6243], ["Al", "2g", 0, 0.5, 0.8651], ["Si", "1d", 0, 0, 0.5]], "relaxed_in": "r²SCAN", "starting_structure": "a calculated one from the Alexandria database"}, "values": {"unscreened_plasma_energy_of_free_electrons_eV": 4.62, "least_unscreened_plasma_energy_over_polarisations_eV": 1.46, "polarisation_of_plasmon_and_onset": "across c", "lowest_plasmon_eV": 13.05, "interband_onset_eV": null, "reflectance_percent": {"450 nm": 64, "550 nm": 61, "633 nm": 59, "650 nm": 59}, "permittivity_at_633_nm": {"ε1": 3.6, "ε2": 31}, "interband_ε2": {"0.5 eV": 29, "0.75 eV": 26, "1 eV": 19, "1.25 eV": 23, "1.5 eV": 25, "2 eV": 30, "3 eV": 21, "5 eV": 3.8}, "colour_CIELAB": {"L*": 82, "a*": 0, "b*": -3, "C*": 3}, "sunlight_absorbed_by_an_opaque_piece_percent": 38, "daylight_through_a_10_nm_film_percent": 14, "width_of_hyperbolic_range_eV": 0.33, "absorption_of_a_small_sphere_in_water_um2_per_um3": {"400 to 700 nm": 9.2, "700 to 1350 nm": 4.2}, "mean_interband_ε2_from_800_to_2500_nm": 24}, "ground_state": {"method": "r²SCAN", "program": "dft", "energy_above_hull_meV_per_atom": 58, "magnetic_order": "none"}, "notes_on_the_results": {"notes": ["The free electrons' plasma energy is 4.62 eV (5.6 across c and 1.5 along c). The plasmon is given for light polarised across c, where the crystal conducts best. That polarisation's ε₁ first rises through zero at 1.46 eV, but with an ε₂ of 25 that is too damped to count as a plasmon. The lowest zero that is sharp, or has little loss, is the plasmon at 13.05 eV.", "Up to 8 eV, the mean ε₂ of the transitions between bands has a local peak of 31 at 1.9 eV. For light polarised across c, the ε₂ of the transitions between bands is already over 1 at 0.3 eV, the lowest energy that is looked at, so no onset is given. A clear window, in which it stays under 1 just above the plasmon, is looked for only where the plasmon lies under 5 eV.", "At 633 nm, by axis, ε is −0.49 + 28i across c and 12 + 35i along c.", "The absorption of a small sphere of it in water has no strong, clear peak between 0.5 and 5 eV, but rises to 94 μm² per μm³ by 5 eV. The sphere's plasmon needs ε₁ near −3.5 and a small ε₂.", "From 0.57 eV to 0.90 eV the crystal is hyperbolic: ε₁ is negative for one polarisation and positive for another, and in both larger in size than ε₂. The loss matters least at 0.65 eV, where ε is −60 + 48i across c and 20 + 16i along c. Its lower end is set by the positive ε₁, and just beyond it ε is 17 + 18i along c. Its upper end is set by the negative ε₁, and just beyond it ε is −26 + 27i across c."]}, "run_times": {"this_property": ["r²SCAN single point with independent-particle optics (10 atoms, 256 k-points, 128-point k-mesh for the optics, 97 bands, k·p interpolation between the k-points): 72 s on 4 vCPUs (AMD EPYC)."]}}